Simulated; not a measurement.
{"formula": "NbRhIrIn", "space_group": "I-4m2", "property": "plasma frequency and Fermi velocity", "method": {"name": "r²SCAN", "program": "The DFT code and BoltzTraP2 26.3.1", "known_error": "In our tests on 28 metals, its plasma frequencies missed the measured ones by 13% in the median and were mostly too high, most of all in the magnets Fe and FeSn, at 1.7 and 2.6 times the measured."}, "notes": ["BoltzTraP2 interpolated the bands from 301 irreducible k-points. The sums over the Fermi surface are at 300 K, without spin–orbit coupling. The plasma frequency is Drude's, unscreened. All electrons are taken to have one mean free path λ, which isn't calculated. Correlations that make electrons heavier are left out."], "values": {"plasma_frequency_eV": 2.61, "rms_fermi_velocity_1e5_m_per_s": 3.44, "resistivity_times_mean_free_path_1e-16_ohm_m2": 29.3, "lowest_plasma_frequency_eV": 1.78, "highest_plasma_frequency_eV": 3.77, "resistivity_times_mean_free_path_along_best_axis_1e-16_ohm_m2": 16.5, "resistivity_times_mean_free_path_along_worst_axis_1e-16_ohm_m2": 47.8}, "structure": {"cell": {"a": 4.15, "c": 7.499}, "sites": [["Nb", "2a", 0, 0, 0], ["Rh", "2c", 0, 0.5, 0.25], ["Ir", "2d", 0, 0.5, 0.75], ["In", "2b", 0, 0, 0.5]], "relaxed_in": "r²SCAN", "starting_structure": "a calculated one from the Alexandria database"}, "ground_state": {"method": "r²SCAN", "program": "dft", "energy_above_hull_meV_per_atom": 66, "magnetic_order": "none"}, "notes_on_the_results": {"notes": ["The plasma frequency is 1.78 eV in the ab plane and 3.77 along c, with a root mean square of 2.61. On their own k-mesh, these sums have 0.36 states per eV and atom at the Fermi level.", "The resistivity times λ is 47.8 × 10⁻¹⁶ Ω m² in the ab plane and 16.5 along c, with a harmonic mean of 29.3."]}, "run_times": {"this_property": ["r²SCAN single point with band energies, 3 runs (4 atoms, 800 k-points): from 23 s (bands at 114 k-points) to 38 s (bands at 301 k-points) on 4 vCPUs (Intel Xeon), summing to 98 s.", "BoltzTraP2, band interpolation and Boltzmann transport, 2 runs (4 atoms, 5 bands): 7 s (114 irreducible k-points) and 8 s (301 irreducible k-points) on 4 vCPUs (Intel Xeon).", "Together these used 7.5 vCPU-minutes."]}}